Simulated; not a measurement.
{"formula": "K2NbO2F3", "space_group": "Pnma", "property": "elastic stiffness", "method": {"name": "r²SCAN, from the stresses under strains of about 1% with the atoms relaxed, at 0 K", "program": "dft", "known_error": "In our tests of r²SCAN on semiconductors and insulators without moments, the bulk modulus was typically 6% from the measured one (167 crystals), and the shear modulus 4%, mostly too high (57)."}, "notes": ["The constants are the independent ones, in Voigt's notation, with x along a and y in the plane of a and b.", "The first three moduli are a polycrystal's, as Hill's means of Reuss's and Voigt's bounds, and they give the sound speeds and the Debye temperature. The hydrostatic bulk modulus is a single crystal's, in the limit of zero pressure. The minimum conductivity is Cahill's estimate of what vibrations alone would carry in the same solid fully disordered, at high temperature, and isn't the crystal's.", "An elastically stable crystal can still have unstable vibrations.", "The remaining notes are on the crystal's structure and ground state.", "In a wide-gap oxide of Ti, V, Nb, Ta, Mo or W, the gap in r²SCAN is typically 0 to 15% below the measured edge of absorption, by our tests."], "structure": {"cell": {"a": 7.607, "b": 5.682, "c": 11.902}, "sites": [["K", "4c", 0.016, 0.25, 0.24], ["K", "4c", 0.1444, 0.25, 0.5824], ["Nb", "4c", 0.1398, 0.25, 0.9347], ["O", "4a", 0, 0, 0], ["O", "4c", 0.0473, 0.25, 0.7986], ["F", "4c", 0.2812, 0.25, 0.0947], ["F", "8d", 0.1712, 0.5127, 0.3988]], "relaxed_in": "r²SCAN", "starting_structure": "a measured one from the Crystallography Open Database"}, "values": {"bulk_modulus_GPa": 37.2, "shear_modulus_GPa": 24.2, "young_modulus_GPa": 59.6, "poisson_ratio": 0.23, "elastically_stable": true, "elastic_constants_GPa": {"C11": 55.3, "C12": 21.5, "C13": 13.7, "C22": 92.1, "C23": 28.3, "C33": 73.2, "C44": 26.5, "C55": 19.8, "C66": 23.9}, "density_g_per_cm3": 3.36, "hydrostatic_bulk_modulus_GPa": 35.8, "bulk_modulus_bounds_GPa": [35.8, 38.6], "shear_modulus_bounds_GPa": [23.9, 24.5], "universal_anisotropy_index": 0.22, "bulk_over_shear_modulus": 1.54, "young_moduli_along_x_y_z_GPa": [49.5, 76.2, 63.5], "linear_compressibilities_along_x_y_z_per_TPa": [13.9, 4.77, 9.21], "longitudinal_sound_speed_km_per_s": 4.55, "transverse_sound_speed_km_per_s": 2.68, "mean_sound_speed_km_per_s": 2.97, "debye_temperature_K": 351, "minimum_lattice_thermal_conductivity_W_per_m_K": 0.87}, "ground_state": {"method": "r²SCAN", "program": "dft", "energy_above_hull_meV_per_atom": 0, "magnetic_order": "none"}, "notes_on_the_results": {"notes": ["The remaining notes are on the crystal's structure and ground state.", "The crystal's relaxation began in space group Pna2_1 with 32 atoms in the primitive cell, and ended within 0.03 Å of the higher symmetry of space group Pnma."]}, "run_times": {"this_property": ["r²SCAN relaxation in a fixed cell for the elastic constants, 7 runs (32 atoms, 36 k-points): from 11 s (1 step) to 33 s (5 steps) on 16 vCPUs (AMD EPYC), summing to 3.1 min."]}}